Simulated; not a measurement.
{"formula": "ZnO", "space_group": "P6_3mc", "property": "point defect", "of": {"defect": "Ti on Zn's site"}, "method": {"name": "r²SCAN supercell at one k-point, searched from several starting structures in PBEsol, relaxed in VASP, given its energies by single points in our DFT code, corrected for its size, and set against HSE06's band edges, with VASP's changes of energy in a larger supercell of 140 atoms", "program": "VASP 6.6.1 for the supercells' structures, with our DFT code for their energies, our DFT code for the band edges and the permittivity, and pydefect 0.10.1 for the correction", "known_error": "This sort of defect wasn't checked systematically, but donors' levels deeper than 0.1 eV were 0.4 eV from measured ones on average, and anion vacancies' 0.6 eV; formation energies were 0.5 eV off for Schottky and Frenkel pairs, nearly all in halides, and a like calculation of neutral oxygen vacancies was 0.8 eV off; those tests had no larger supercell. This method failed a later check on 3d metals on a host atom's site, though it would have passed without the cases in Ge. It missed 8 of 35 measured levels, and we allowed at most a fifth. With each missed one put at a band edge, it was off by 19% of the gap on average, and a guess of mid-gap by 23%. That leaves out 10 more, which it hadn't been run for. Of the 19 in hosts other than Ge it missed 1, and was off by 10%, against that guess's 24%. All those tests but the oxygen vacancies' had VASP's energies for the supercells, and not our DFT code's. The cells weren't relaxed again in our DFT code, which would usually change the energies only slightly."}, "notes": ["Charges from +2 to 0 were calculated, in a supercell of 72 atoms whose images lie 9.7 Å apart. There, at one mean-value k-point, away from Γ, VASP relaxed eight defect structures with PBEsol, and then, with r²SCAN, the best at each charge that the defect held. A relaxation stops, often at its first step in the second functional, once it is predicted to gain under 4 meV more in the first or 8 meV in the second, and that gain is counted. One that runs out of steps may have up to 50 meV left. The size correction (after Kumagai and Oba) uses a static permittivity of 8.8 to 9.7 by axis.", "The remaining notes are on the crystal's structure and ground state.", "The gap of an oxide of Zn, Cd, In or tetravalent Sn in r²SCAN is often half the real one."], "caution": "Some of these results are doubtful; see the notes after them.", "values": {"host_band_gap_eV": 2.53, "stable_charges": [2, 1, 0], "further_charges_may_be_stable": true, "transition_levels": [{"charges": "+2/+1", "above_valence_band_eV": 2.4, "below_conduction_band_eV": 0.13, "kind": "shallow donor"}, {"charges": "+1/0", "above_valence_band_eV": 2.49, "below_conduction_band_eV": 0.03, "kind": "shallow donor"}], "formation_energy_with_fermi_level_at_valence_band_top_eV": {"+2": -4.18, "+1": -1.79, "0": 0.71}, "formation_energy_with_fermi_level_in_mid_gap_eV": -1.66, "growth_for_these_energies": {"favours_the_defect": "most", "chemical_potentials_from_elements_at_0_K_eV": {"Ti": -3.5, "Zn": 0.0}, "in_equilibrium_with": ["elemental Zn", "solid Zn₂Ti₃O₈ from the Materials Project"]}}, "structure": {"cell": {"a": 3.235, "c": 5.212}, "sites": [["Zn", "2b", "1/3", "2/3", 0], ["O", "2b", "1/3", "2/3", 0.3795]], "relaxed_in": "r²SCAN", "starting_structure": "a measured one from the Crystallography Open Database"}, "ground_state": {"method": "r²SCAN", "program": "our DFT code", "energy_above_hull_meV_per_atom": 0, "magnetic_order": "none"}, "notes_on_the_results": {"notes": ["Aligned by the mean electrostatic potential, HSE06's valence-band top lies 0.92 eV below r²SCAN's, and its conduction-band bottom 0.38 eV above r²SCAN's, whose gap is 1.23 eV with the supercell's settings. Unless it is said below, a deep level stays put while those edges move, so its depth changes by that edge's shift.", "The formation energies and levels are from single points in our DFT code with r²SCAN, at the same k-point, on the structures that VASP relaxed: the perfect cell's and the defect's at a charge of +2, and also as the trapped electron distorts it. The elements' energies are our DFT code's too, as the chemical potentials are. The structures, the spins, the orbitals that decide which states count, the band masses and the changes in the larger supercell are VASP's. So are r²SCAN's own gap and band edges above.", "With r²SCAN, VASP also relaxed the states that are stable or nearly so in a larger supercell, of 140 atoms whose images lie 12.4 Å apart, and corrected them likewise. That changed their energies by −0.04 eV at +2 and +0.02 eV at +1 with the electron trapped. The results include those changes, while the structures and any other state's energy are the first cell's. Counting from the valence-band top, the first cell alone gave (+2/+1) shallow, about 0.13 eV from the conduction-band bottom by a hydrogen-like model; (+1/0) shallow, about 0.034 eV from the conduction-band bottom by a hydrogen-like model.", "The level (+2/+1) is shallow: no deeper state of its electron was found by a search that began in PBEsol, and a hydrogen-like model with a calculated band mass of 0.2 free-electron masses binds it by roughly 0.13 eV. The level (+1/0) is shallow: no deeper state of its electron was found by a search that began in PBEsol, and a hydrogen-like model with a calculated band mass of 0.2 free-electron masses binds it by roughly 0.034 eV.", "At a charge of +2, it has 4 O at 1.85 Å, where Zn had 4 O at 1.97 Å.", "Where Ti has a partly filled d or f shell, its levels are less sure, since r²SCAN misplaces such a shell. No run was made at a negative charge, since the search stops where PBEsol shows no level of the defect's own for more electrons, so such a state isn't ruled out.", "O₂ is taken as no richer than at 1000 K and 1 bar, and all else is at 0 K. With the Fermi level less than 2.09 eV above the valence-band top its energy is below zero, so it would form until it had pushed the Fermi level back.", "Only the nearest neighbours are listed, so longer bonds may be left out. HSE06 often makes so wide a gap too narrow, by a few tenths of an eV or, in the widest, by over 2 eV, so levels may lie further from one edge or both than is given, and one just inside the true gap may be missed. The edges' error also passes into the formation energies of charged states, and of those with a shallow or localised carrier."]}, "run_times": {"this_property": ["Our DFT code, r²SCAN single point, 4 runs: from 4 s (4 atoms, 245 k-points) to 27 s (72 atoms, 1 k-point, charged cell) on 4 vCPUs (Intel Xeon), summing to 72 s.", "Our DFT code, HSE06 single point with band energies (4 atoms, 405 k-points, bands at 1 k-point): 16 s on 16 vCPUs (AMD EPYC).", "Our DFT code, r²SCAN single point with band energies, 2 runs (4 atoms, 486 k-points): 6 s (bands at 4 k-points) and 6 s (bands at 28 k-points) on 4 vCPUs (Intel Xeon).", "Our DFT code, r²SCAN DFPT Γ-point phonons, permittivity and Born charges with their ground state (4 atoms, 600 k-points, 600-point k-mesh for the density and further k-points of its own for the field's response): 44 s on 4 vCPUs (Intel Xeon).", "pydefect, finite-size charge corrections, 10 runs: 2 to 3 s each on 4 vCPUs, summing to 21 s.", "Its runs, timed or not, include those on the perfect crystal, and any on an element, but not those behind its hull of competing phases."]}}